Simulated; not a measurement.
{"material": "amorphous SiO₂/largely crystalline HfO₂ with an oxide layer of Ce, at 3.6×10¹⁴ cations/cm²", "family": "thinner and thicker dipole layers between amorphous silica and largely crystalline hafnia", "design": {"dopant": "Ce", "codopant": null, "share": 50, "cations": 4}, "added_cations_1e14_per_cm2": {"Ce": 3.63}, "method": "Learned potentials made this structure. NEP89 quenched the two films, and PET-MAD relaxed them, and then, with every mass set to 25 u, melted the middle of the stack at 5000 K, held it at 3200 K for 4.5 ps, cooled it to 1400 K in 9 ps and then to 100 K, and relaxed it. r²SCAN at 500 eV (PAW, Γ point, dipole correction) then relaxed it for up to 12 steps, towards 0.12 eV/Å. Atoms tagged 0 stayed where the potentials put them, and those tagged 2 moved as one body. The undoped stacks' and crystalline oxides' values were calculated beforehand in the DFT code, with the same PAW files. A threshold shift is the vacuum step of a blank, which is the same stack with a layer of HfO₂, less this stack's. The blank's layer has as many cations as this one. What HSE06 adds to the blank is taken from a blank with eight. No cell was tested for whether bonds still join the silica to the hafnia.", "check_against_measurements": "At this dose the method failed its check. With La, Al and Y, mean shifts from the blank were 0.165 V off, where predicting no shift gives 0.166, though the three came out in the measured order. From the stack with no layer, which wasn't the check's zero, they were 0.05 V off. The measured values were interpolated or scaled from other doses, and the other elements and quantities are unchecked at this one. No measured shift was compared for Ce.", "limits": "There is no silicon channel, gate metal or fixed charge, and the layer was put at the interface by hand. The potentials have no explicit long-range electrostatics. PET-MAD's energies favour large dipoles more than r²SCAN's do, so it probably exaggerates differences between layers. The slab's free faces can set its gap. The melt's height is fixed by an assumed volume for each oxide, which the added thickness mostly repeats.", "note": "This is one small glass. Its step scatters from glass to glass by 0.6 to 1.2 V, depending on the layer, so only the mean of many is a prediction. A state's shares are as the DFT code divides it among the atoms, and another division would give other shares.", "zero_of_the_shifts": "The blank only adds HfO₂ to HfO₂, which should shift nothing, yet its vacuum step lies 0.21 ± 0.05 V from that of the stack with no layer, for an unknown cause. So the zero of these shifts is unsure by about that much, and those from the blank were mostly more negative than the measured ones.", "threshold_shift_of_all_cells_V": {"mean": -0.343, "standard_error": 0.061, "cells": 125, "mean_from_the_stack_with_no_layer": -0.133}, "r2SCAN": {"vacuum_step_hafnia_less_silica_eV": -1.605, "slab_gap_eV": 1.894, "highest_filled_state_shares": {"O": 0.9, "Si": 0.01, "Hf": 0.03, "Ce": 0.06}, "lowest_empty_state_shares": {"O": 0.04, "Si": 0.0, "Hf": 0.0, "Ce": 0.95}, "threshold_shift_V": 0.927, "largest_force_left_eV_per_angstrom": 0.395, "dopants": {"Ce": {"effective_coordination_number": 4.07, "oxygen_bond_angstrom": 2.167, "share_of_its_oxygens_on_Si": 0.53, "share_of_its_oxygens_on_Hf": 0.47}}, "Si_O_Si_bridges": 44, "oxygens_on_one_Si": 8, "O_O_bonds": 0}, "structure_from_the_learned_potentials": {"cell_angstrom": [10.5, 10.5, 28.0], "elements": "O Si O Si O O O O O O Si O Si O O O O Si O Si O O O Si O O Si O O O O Si Si Si O O Si O Si O O O O O O O Si Si Si O Si O Si Si O Si O O O O Si O Si Si O O O O O O Si O O Hf O O O O O O O Hf O O Hf O O Hf Hf Hf Hf O O O O O Hf O O O O O Hf O Hf Hf Hf O Hf O Hf Hf O O O Hf O Hf Hf O O O O Hf O O O O O O Hf O O Hf O O Hf O O Hf Hf O O O Ce Ce O O Ce O Ce O O O O O", "tags": "100011000101101101011011100110011111000111001110001001111000010000000100112112122211122211122211212112212121122112112112212212222112221121122211111111111111", "positions_angstrom": [[1.3, 2.572, 10.565], [8.499, 0.38, 6.444], [6.005, 5.307, 8.036], [9.253, 5.872, 6.979], [7.162, 9.507, 12.653], [7.042, 3.619, 9.799], [2.183, 1.842, 8.224], [8.112, 10.235, 7.887], [0.698, 2.908, 6.304], [3.173, 8.497, 9.749], [9.8, 2.844, 7.151], [9.566, 5.919, 10.737], [0.966, 1.601, 9.333], [5.594, 0.103, 7.417], [3.015, 3.344, 12.205], [1.618, 8.967, 12.091], [1.512, 9.627, 7.893], [4.649, 8.749, 10.494], [10.091, 1.973, 8.488], [9.378, 7.235, 9.794], [4.468, 4.003, 9.937], [7.318, 10.379, 5.432], [6.822, 1.034, 9.738], [4.47, 3.681, 11.558], [8.14, 8.069, 10.461], [7.854, 5.862, 6.146], [1.434, 7.113, 6.129], [2.142, 1.041, 12.878], [0.424, 6.092, 13.074], [1.994, 0.681, 5.864], [9.397, 4.352, 7.517], [9.505, 5.865, 12.37], [0.492, 9.385, 11.024], [1.65, 2.406, 12.156], [8.768, 4.49, 12.813], [5.069, 7.331, 11.201], [5.011, 2.874, 6.229], [5.503, 6.865, 5.928], [4.252, 7.87, 5.936], [5.851, 9.215, 9.478], [9.856, 8.197, 17.039], [0.785, 0.192, 10.116], [9.069, 6.907, 8.242], [4.816, 9.271, 5.22], [0.207, 8.162, 9.963], [4.907, 5.006, 12.362], [6.993, 2.288, 10.741], [2.5, 8.381, 8.285], [2.096, 2.129, 6.62], [8.59, 2.023, 6.421], [4.804, 6.598, 12.63], [5.71, 4.23, 5.648], [5.738, 3.947, 8.912], [9.083, 2.875, 12.9], [8.372, 2.202, 11.562], [8.321, 8.629, 11.991], [0.221, 2.789, 12.866], [1.685, 7.072, 7.749], [0.053, 6.23, 6.011], [9.991, 10.393, 6.138], [1.025, 9.971, 6.363], [5.652, 2.51, 11.721], [6.66, 10.376, 8.599], [6.28, 5.552, 6.435], [3.852, 8.416, 7.403], [5.303, 1.534, 5.347], [3.381, 3.003, 6.195], [5.571, 2.79, 7.773], [1.128, 8.597, 5.534], [9.64, 9.579, 11.919], [5.718, 0.02, 5.794], [2.946, 6.941, 5.444], [4.81, 0.193, 18.976], [8.275, 9.46, 17.411], [6.46, 9.274, 20.96], [2.95, 0.004, 17.148], [1.249, 2.651, 18.834], [6.457, 4.027, 20.961], [1.27, 5.403, 19.118], [8.21, 3.701, 22.772], [8.21, 8.952, 22.773], [4.708, 5.141, 21.255], [8.071, 9.363, 15.282], [6.228, 5.687, 17.082], [9.992, 1.592, 18.626], [9.958, 9.275, 20.956], [1.216, 1.259, 22.72], [8.208, 10.39, 21.246], [1.208, 4.145, 17.342], [2.961, 1.504, 18.613], [8.295, 4.212, 17.339], [9.962, 1.3, 20.765], [4.71, 1.259, 22.719], [2.956, 4.028, 20.962], [8.179, 7.966, 18.892], [3.425, 7.109, 13.348], [4.71, 10.389, 21.247], [8.174, 5.097, 15.472], [1.207, 3.699, 22.78], [6.535, 8.289, 17.027], [5.919, 6.901, 13.772], [6.459, 6.551, 20.77], [2.958, 7.805, 22.351], [8.204, 0.183, 19.09], [2.958, 2.552, 22.347], [4.888, 9.675, 17.103], [9.959, 2.554, 22.348], [10.063, 5.506, 17.243], [1.09, 9.453, 17.172], [1.204, 8.952, 22.774], [1.209, 5.139, 21.254], [9.951, 6.862, 18.636], [4.48, 8.003, 18.354], [2.961, 1.305, 20.759], [8.147, 5.444, 19.02], [2.945, 6.733, 18.703], [4.704, 3.699, 22.775], [6.388, 6.92, 18.624], [6.504, 1.665, 18.651], [9.962, 4.024, 20.961], [8.202, 1.262, 22.717], [3.062, 2.995, 17.118], [1.215, 6.511, 22.723], [1.208, 10.391, 21.246], [4.352, 9.764, 11.73], [2.963, 6.555, 20.767], [2.957, 9.279, 20.965], [9.958, 6.551, 20.77], [8.211, 6.511, 22.725], [6.586, 0.393, 17.005], [4.706, 4.167, 17.555], [6.457, 1.301, 20.761], [4.71, 8.948, 22.773], [6.46, 7.803, 22.352], [1.815, 8.578, 15.458], [8.24, 2.706, 18.878], [9.959, 7.807, 22.349], [4.703, 5.463, 19.158], [6.434, 3.143, 17.124], [6.457, 2.554, 22.345], [8.211, 5.141, 21.252], [4.709, 6.508, 22.729], [1.35, 7.951, 18.529], [3.049, 5.612, 17.069], [6.992, 0.321, 14.367], [1.767, 6.384, 14.683], [9.964, 3.018, 17.085], [1.202, 0.142, 19.07], [7.404, 6.882, 15.163], [1.359, 4.565, 15.347], [3.058, 9.693, 13.431], [8.342, 2.053, 14.095], [4.724, 2.723, 18.984], [8.602, 7.21, 12.871], [4.885, 9.993, 15.054], [9.983, 0.236, 17.094]]}, "structure_after_r2SCAN": {"cell_angstrom": [10.5, 10.5, 28.0], "elements": "O Si O Si O O O O O O Si O Si O O O O Si O Si O O O Si O O Si O O O O Si Si Si O O Si O Si O O O O O O O Si Si Si O Si O Si Si O Si O O O O Si O Si Si O O O O O O Si O O Hf O O O O O O O Hf O O Hf O O Hf Hf Hf Hf O O O O O Hf O O O O O Hf O Hf Hf Hf O Hf O Hf Hf O O O Hf O Hf Hf O O O O Hf O O O O O O Hf O O Hf O O Hf O O Hf Hf O O O Ce Ce O O Ce O Ce O O O O O", "tags": "100011000101101101011011100110011111000111001110001001111000010000000100112112122211122211122211212112212121122112112112212212222112221121122211111111111111", "positions_angstrom": [[1.264, 2.704, 10.494], [8.499, 0.38, 6.444], [6.005, 5.307, 8.036], [9.253, 5.872, 6.979], [7.153, 9.483, 12.603], [7.044, 3.596, 9.808], [2.183, 1.842, 8.224], [8.112, 10.235, 7.887], [0.698, 2.908, 6.304], [3.168, 8.467, 9.748], [9.8, 2.844, 7.151], [9.53, 5.982, 10.593], [0.98, 1.649, 9.322], [5.594, 0.103, 7.417], [3.007, 3.496, 12.135], [1.595, 9.065, 12.2], [1.512, 9.627, 7.893], [4.671, 8.752, 10.401], [10.091, 1.973, 8.488], [9.427, 7.342, 9.727], [4.478, 4.053, 9.927], [7.318, 10.379, 5.432], [6.824, 1.002, 9.795], [4.474, 3.776, 11.544], [8.19, 8.23, 10.312], [7.854, 5.862, 6.146], [1.434, 7.113, 6.129], [2.12, 1.22, 12.777], [0.465, 6.128, 12.808], [1.994, 0.681, 5.864], [9.397, 4.352, 7.517], [9.505, 5.971, 12.208], [0.555, 9.471, 11.046], [1.648, 2.585, 12.072], [8.685, 4.648, 12.646], [5.123, 7.379, 11.156], [5.011, 2.874, 6.229], [5.503, 6.865, 5.928], [4.252, 7.87, 5.936], [5.878, 9.166, 9.394], [10.491, 8.87, 16.689], [0.909, 0.254, 10.133], [9.069, 6.907, 8.242], [4.816, 9.271, 5.22], [0.267, 8.23, 9.992], [4.947, 5.081, 12.353], [6.954, 2.288, 10.761], [2.5, 8.381, 8.285], [2.096, 2.129, 6.62], [8.59, 2.023, 6.421], [4.821, 6.68, 12.59], [5.71, 4.23, 5.648], [5.738, 3.947, 8.912], [9.123, 3.101, 12.86], [8.252, 2.182, 11.745], [8.352, 8.783, 11.826], [0.234, 3.027, 12.767], [1.685, 7.072, 7.749], [0.053, 6.23, 6.011], [9.991, 10.393, 6.138], [1.025, 9.971, 6.363], [5.614, 2.554, 11.732], [6.66, 10.376, 8.599], [6.28, 5.552, 6.435], [3.852, 8.416, 7.403], [5.303, 1.534, 5.347], [3.381, 3.003, 6.195], [5.571, 2.79, 7.773], [1.128, 8.597, 5.534], [9.633, 9.77, 11.815], [5.718, 0.02, 5.794], [2.946, 6.941, 5.444], [5.413, 0.847, 18.642], [8.882, 10.091, 17.022], [7.091, 9.936, 20.567], [3.545, 0.64, 16.798], [1.879, 3.288, 18.457], [7.089, 4.689, 20.568], [1.867, 6.038, 18.752], [8.842, 4.363, 22.379], [8.841, 9.614, 22.38], [5.339, 5.803, 20.862], [8.584, 9.873, 14.935], [6.719, 6.382, 16.667], [10.593, 2.26, 18.243], [10.59, 9.937, 20.564], [1.848, 1.921, 22.327], [8.84, 11.052, 20.854], [1.901, 4.746, 16.975], [3.592, 2.155, 18.236], [8.941, 4.856, 16.873], [10.593, 1.962, 20.372], [5.342, 1.921, 22.326], [3.587, 4.69, 20.569], [8.807, 8.601, 18.496], [3.462, 7.289, 13.239], [5.341, 11.051, 20.854], [8.84, 6.016, 15.176], [1.838, 4.361, 22.387], [7.103, 8.943, 16.743], [5.944, 6.994, 13.711], [7.09, 7.213, 20.377], [3.59, 8.467, 21.958], [8.803, 0.847, 18.685], [3.589, 3.214, 21.954], [5.441, 10.276, 16.854], [10.59, 3.216, 21.955], [10.894, 6.237, 16.714], [1.673, 10.128, 16.88], [1.836, 9.614, 22.381], [1.84, 5.802, 20.861], [10.598, 7.49, 18.22], [5.07, 8.627, 18.055], [3.592, 1.967, 20.366], [8.825, 6.098, 18.518], [3.547, 7.335, 18.335], [5.336, 4.361, 22.382], [7.006, 7.544, 18.26], [7.142, 2.328, 18.245], [10.593, 4.686, 20.568], [8.833, 1.924, 22.324], [3.709, 3.577, 16.721], [1.846, 7.174, 22.33], [1.839, 11.053, 20.853], [4.412, 9.901, 11.517], [3.595, 7.217, 20.374], [3.588, 9.941, 20.572], [10.59, 7.213, 20.377], [8.842, 7.173, 22.332], [7.111, 1.02, 16.612], [5.319, 4.808, 17.148], [7.088, 1.964, 20.368], [5.341, 9.611, 22.38], [7.091, 8.465, 21.959], [2.337, 9.161, 15.193], [8.863, 3.374, 18.484], [10.59, 8.469, 21.956], [5.341, 6.091, 18.776], [7.096, 3.837, 16.73], [7.088, 3.216, 21.952], [8.842, 5.803, 20.859], [5.34, 7.17, 22.336], [1.982, 8.588, 18.168], [3.64, 6.168, 16.748], [7.285, 0.716, 14.052], [1.612, 6.886, 14.404], [10.595, 3.7, 16.711], [1.807, 0.792, 18.699], [7.563, 7.566, 14.818], [2.012, 5.022, 14.947], [3.261, 9.976, 13.283], [8.548, 2.481, 14.228], [5.364, 3.37, 18.58], [8.688, 7.364, 12.674], [5.369, 10.358, 14.796], [10.577, 0.9, 16.721]]}, "run_times": ["melt and quench of 2 cells with the learned potential PET-MAD, 64 runs (156 atoms): 2,606 to 5,207 s each on 4 vCPUs (AMD EPYC, Intel Xeon).", "r²SCAN relaxation, 128 runs (156 atoms): 310 to 4,120 s each on 16 vCPUs (AMD EPYC, Intel Xeon).", "HSE06 single point, 4 runs (156 atoms): 414 to 1,351 s each on 16 vCPUs (AMD EPYC)."]}